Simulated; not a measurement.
{"formula": "Cd2BiI", "space_group": "I-42d", "property": "refractive index and optical absorption", "method": {"name": "r²SCAN+rVV10 by independent particles, moved to HSE06's gap, without excitons, local fields, phonons or spin–orbit coupling", "program": "dft", "known_error": "In our test on PbTe, whose gap spin–orbit coupling nearly closes, this method falsely made it a solar cell of 28% efficiency."}, "notes": ["The onsets share the error of HSE06's gap. In our tests on 56 compounds of Tl, Pb or Bi, HSE06 without spin–orbit coupling missed the measured gap by 0.5 eV on average, and was usually too wide.", "The remaining notes are on the crystal's structure and ground state.", "Without spin–orbit coupling, the gap in r²SCAN+rVV10 of a compound of Pb, Bi or Po can be far wider than the real one, as it is in PbTe and Bi₂Te₃.", "With spin–orbit coupling a gap in r²SCAN+rVV10 is usually too narrow, so it needn't be nearer the real one than the gap without."], "caution": "Some of these results are doubtful; see the notes after them.", "values": {"refractive_index_at_long_wavelengths": 3.1, "electronic_permittivity": 9.63, "refractive_index_at_589_nm": 3.73, "refractive_index_at_589_nm_by_polarisation": {"across c": 3.47, "along c": 4.19}, "birefringence_at_long_wavelengths": 0.251, "birefringence_at_589_nm": 0.72, "abbe_number": null, "onset_of_direct_absorption_at_1_per_μm_eV": 0.65, "onset_above_band_gap_eV": 0.1, "onset_of_direct_absorption_at_10_per_μm_eV": 1.91, "direct_absorption_at_589_nm_per_μm": 17, "efficiency_of_an_ideal_solar_cell_0.5_μm_thick_by_direct_absorption_percent": 15.8}, "structure": {"cell": {"a": 6.676, "c": 13.924}, "sites": [["Cd", "8d", 0.2139, 0.25, 0.125], ["Bi", "4a", 0, 0, 0], ["I", "4b", 0, 0, 0.5]], "relaxed_in": "r²SCAN+rVV10", "starting_structure": "a calculated one from the Alexandria database"}, "ground_state": {"method": "r²SCAN+rVV10", "program": "dft", "energy_above_hull_meV_per_atom": 102, "magnetic_order": "none"}, "notes_on_the_results": {"notes": ["Spin–orbit coupling takes much of HSE06's gap, so this spectrum, which lacks it, may be far from the real one.", "Every transition is moved up by 0.26 eV, which makes the least direct gap 0.57 eV, as in HSE06. The band gap in HSE06 is 0.55 eV, and without phonons nothing is absorbed between the two.", "The transition across r²SCAN+rVV10's least direct gap, at Γ, is allowed: its Kane energy 2|p|²/m is 3.36 eV, as a mean over polarisations (0.00 across c and 10 along c). Another strong transition lies only 0.05 eV higher, and isn't counted.", "The polarisations' onsets lie close together: their spread, from where one reaches 1 per μm to where all do, is 0.06 eV.", "Up to 8 eV, the mean ε₂, smoothed by 0.1 eV, has peaks of 11 at 2.4 eV, 7.4 at 3.3 eV, 8.2 at 4.5 eV and 7.6 at 5.9 eV.", "Light of 589 nm lies above the direct gap, so the index there is the real part of a complex one, which we haven't tested and which can change fast with the wavelength. The mean index doesn't rise from 656 nm to 486, where it is 3.43 and 3.05, so it has no Abbe number.", "Sunlight (AM1.5G) offers 64.9 mA/cm² above the band gap of 0.55 eV, of which a film 500 nm thick on a mirror, with no reflection at its front, absorbs 60.3. With only the radiative loss of a perfect absorber with that gap, a film's efficiency would be 15.8%.", "Spin–orbit coupling, which is left out, narrows the least direct gap by 0.44 eV, and may move the onsets by as much. A solar cell's efficiency could be far from this one.", "Spin–orbit coupling may invert these bands, which would make this spectrum's edge false.", "The remaining notes are on the crystal's structure and ground state.", "Spin–orbit coupling takes the ground state's density of states at the Fermi level from 0.00 to 0.08 per eV per atom."]}, "run_times": {"this_property": ["HSE06 single point with band energies, 2 runs (8 atoms, 75 k-points): 56 s (bands at 5 k-points) and 66 s (bands at 3 k-points) on 16 vCPUs (Intel Xeon).", "r²SCAN+rVV10 single point with independent-particle optics (8 atoms, 147 k-points, 125 bands, k·p interpolation between the k-points): 1.7 min on 4 vCPUs (Intel Xeon).", "r²SCAN+rVV10 single point with independent-particle optics (8 atoms, 147 k-points, 1 k-point for the optics, 12 empty bands): 77 s on 4 vCPUs (Intel Xeon).", "Together these used 44 vCPU-minutes."]}}